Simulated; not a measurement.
{"formula": "Cs2NiO2", "space_group": "I4/mmm", "property": "altermagnetism and spin splitting", "method": {"name": "r²SCAN+U+rVV10 (U = 2.4 eV on Ni)", "program": "dft", "known_error": "Its classing of a given order agreed with a second analysis for all 137 antiferromagnets in our tests, so it is as sure as the calculated order and structure."}, "notes": ["In the calculated order, spins are opposed in half of the Ni–Ni pairs at 4.34 Å and in all at 6.13 Å. The real crystal's pattern can be another.", "The remaining notes are on the crystal's structure and ground state.", "In our tests on oxides, the gap in r²SCAN with a U missed measured ones by 0.5 eV on average, and was about as often too wide as too narrow.", "r²SCAN+U+rVV10 can choose the wrong magnetic order, or give one to a crystal that really has none."], "structure": {"cell": {"a": 4.336, "c": 13.553}, "sites": [["Cs", "4e", 0, 0, 0.3477], ["Ni", "2a", 0, 0, 0], ["O", "4e", 0, 0, 0.1248]], "relaxed_in": "r²SCAN+U+rVV10 (U = 2.4 eV on Ni)", "starting_structure": "a calculated one from the Materials Project"}, "values": {"is_altermagnet": false, "largest_spin_moment_within_a_sphere_μB": 1.34}, "ground_state": {"method": "r²SCAN+U+rVV10", "program": "dft", "energy_above_hull_meV_per_atom": 0, "magnetic_order": "antiferromagnetic"}, "notes_on_the_results": {"notes": ["It isn't an altermagnet, since a translation takes one spin's atoms to the other's, which makes the two spins' bands the same at every k-point. None of the orders that were searched is one."]}}